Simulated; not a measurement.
{"formula": "NdCu2In", "space_group": "Fm-3m", "property": "optical response and colour of a metal", "method": {"name": "r²SCAN", "program": "our DFT code", "known_error": "In our tests on 21 metals, its reflectance near 633 nm missed the measured one by 4 percentage points in the median, but by 19 to 28 in copper, TiN and AuAl₂, and in an earlier test by 38 in VN."}, "notes": ["The spectrum is that of independent particles, without local fields or spin–orbit coupling. The free electrons' damping isn't calculated, but taken as 0.1 eV. The transitions between bands are smeared by 0.1 eV, and their lifetimes, which would smooth peaks and dips, are left out.", "A reflectance is a flat surface's at normal incidence, and the colour is that of its mirror reflection in daylight. They and ε are means over polarisations. The film is free-standing and has that mean ε, and the sunlight is AM1.5G. The sphere is far smaller than the wavelength, and a value for a range is a mean over photon energy. The dip is the lowest clear local minimum from 390 to 750 nm, and its place is only rough.", "r²SCAN puts the filled d bands of Cu too high, so any transitions from them begin too low, in a true metal by some tenths of an eV. The 4f electrons of Nd are held in the core, so every transition from or to them is missing.", "The lowest plasmon is taken as the first energy at which ε₁ rises through zero with an ε₂ under 2, or under 5 if that zero is sharp. The strongest peak of energy loss can lie far higher. Over 8 eV ε₁ often grazes zero, so the plasmon can be many eV wide, and another zero could have counted. Its energy hasn't been tested against measurement.", "The remaining notes are on the crystal's structure and ground state.", "Nd is calculated as trivalent, with its 4f electrons held in the core, so their moment and levels are left out. Its PAW file is pslibrary's, regenerated with an added f projector that was set by agreement with VASP."], "structure": {"cell": {"a": 6.735}, "sites": [["Nd", "4a", 0, 0, 0], ["Cu", "8c", 0.25, 0.25, 0.25], ["In", "4b", 0.5, 0.5, 0.5]], "relaxed_in": "r²SCAN", "starting_structure": "a measured one from the Crystallography Open Database"}, "values": {"unscreened_plasma_energy_of_free_electrons_eV": 4.43, "lowest_plasmon_eV": 12.44, "interband_onset_eV": null, "reflectance_percent": {"450 nm": 45, "550 nm": 54, "633 nm": 50, "650 nm": 49}, "permittivity_at_633_nm": {"ε1": 6.2, "ε2": 20}, "dip_in_reflectance": {"wavelength_nm": 390, "reflectance_percent": 43}, "interband_ε2": {"0.5 eV": 31, "0.75 eV": 33, "1 eV": 25, "1.25 eV": 20, "1.5 eV": 17, "2 eV": 21, "3 eV": 13, "5 eV": 9.8}, "colour_CIELAB": {"L*": 78, "a*": -4, "b*": 7, "C*": 8}, "sunlight_absorbed_by_an_opaque_piece_percent": 46, "daylight_through_a_10_nm_film_percent": 23, "absorption_of_a_small_sphere_in_water_um2_per_um3": {"400 to 700 nm": 15, "700 to 1350 nm": 7.0}, "mean_interband_ε2_from_800_to_2500_nm": 25}, "ground_state": {"method": "r²SCAN", "program": "our DFT code", "energy_above_hull_meV_per_atom": 35, "magnetic_order_without_4f_moments": "none"}, "notes_on_the_results": {"notes": ["The mean ε₁ first rises through zero at 1.41 eV, but with an ε₂ of 19 that is too damped to count as a plasmon. The lowest zero that is sharp, or has little loss, is the plasmon at 12.44 eV.", "Up to 8 eV, the mean ε₂ of the transitions between bands has local peaks of 35 at 0.6 eV and 21 at 2.1 eV. It is already over 1 at 0.3 eV, the lowest energy that is looked at, so no onset is given. A clear window, in which it stays under 1 just above the plasmon, is looked for only where the plasmon lies under 5 eV.", "The absorption of a small sphere of it in water has no strong, clear peak between 0.5 and 5 eV, but rises to 53 μm² per μm³ by 5 eV. The sphere's plasmon needs ε₁ near −3.5 and a small ε₂."]}, "run_times": {"this_property": ["Our DFT code, r²SCAN single point with independent-particle optics (4 atoms, 9×9×9 k-mesh, 28 empty bands): 1.9 min on 4 vCPUs (AMD EPYC)."]}}